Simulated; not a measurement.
{"formula": "K2AgNiCl6", "space_group": "I4/m", "property": "refractive index and optical absorption", "method": {"name": "r²SCAN+U by independent particles, moved to HSE06's gap, without excitons, local fields, phonons or spin–orbit coupling", "program": "dft", "known_error": "We have no test on magnets, and in our tests on 54 other crystals with direct gaps over 1.2 eV, it missed the refractive index measured below the gap by 3% on average."}, "notes": ["HSE06 can hold up moments and open a false gap in a compound that is really a metal, as many with one d electron or a mixed valence are.", "The onsets share the error of HSE06's gap. In our tests on 44 magnetic insulators of 3d metals, HSE06 missed the measured gap, mostly an edge of absorption, by 0.7 eV on average, and was usually too wide.", "Coordinates of k are in the reciprocal axes of the conventional cell.", "The remaining notes are on the crystal's structure and ground state.", "r²SCAN+U can choose the wrong magnetic order, or give one to a crystal that really has none.", "With a U, an order of the d orbitals can distort a crystal far more than it really does."], "caution": "Some of these results are doubtful; see the notes after them.", "values": {"refractive_index_at_long_wavelengths": 2.41, "electronic_permittivity": 5.79, "refractive_index_at_589_nm": 2.05, "refractive_index_at_589_nm_by_polarisation": {"across c": 2.34, "along c": 1.29}, "birefringence_at_long_wavelengths": 0.519, "birefringence_at_589_nm": 1.061, "abbe_number": null, "onset_of_direct_absorption_at_1_per_μm_eV": 1.04, "onset_above_band_gap_eV": 0.33, "onset_of_direct_absorption_at_10_per_μm_eV": 1.3, "direct_absorption_at_589_nm_per_μm": 22, "efficiency_of_an_ideal_solar_cell_0.5_μm_thick_by_direct_absorption_percent": 18.2}, "structure": {"cell": {"a": 6.762, "c": 10.588}, "sites": [["K", "4d", 0, 0.5, 0.25], ["Ag", "2a", 0, 0, 0], ["Ni", "2b", 0, 0, 0.5], ["Cl", "4e", 0, 0, 0.2778], ["Cl", "8h", 0.1964, 0.3084, 0]], "relaxed_in": "r²SCAN+U (U = 2.4 eV on Ni)", "starting_structure": "a calculated one from the Open Quantum Materials Database"}, "ground_state": {"method": "r²SCAN+U", "program": "dft", "energy_above_hull_meV_per_atom": 32, "magnetic_order": "ferrimagnetic", "kind_of_order_is_decided_in_this_method": false}, "notes_on_the_results": {"notes": ["Every transition is moved up by 0.65 eV, which makes the least direct gap 1.04 eV, as in HSE06. The band gap in HSE06 is 0.72 eV, and without phonons nothing is absorbed between the two.", "The transition across r²SCAN+U's least direct gap, at a point near k = (0.42, 0, 0.01), is weak: its Kane energy 2|p|²/m is 0.50 eV, as a mean over polarisations (0.75 across c and 0.00 along c). The first transition at that point whose mean Kane energy is 1 eV or more lies 2.51 eV higher.", "Some polarisation reaches 1 per μm at 1.04 eV, and at 1.25 eV all of them do, a spread of 0.21 eV. By axis, it is first reached at 1.04 eV across c and 1.25 eV along c.", "Up to 8 eV, the mean ε₂, smoothed by 0.1 eV, has 5 peaks, of which the lowest in energy and the most prominent are 5.3 at 1.5 eV, 4.3 at 2.1 eV, 2.0 at 3.6 eV and 1.4 at 4.3 eV.", "Light of 589 nm lies above the direct gap, so the index there is the real part of a complex one, which we haven't tested and which can change fast with the wavelength. The mean index doesn't rise from 656 nm to 486, where it is 2.36 and 1.66, so it has no Abbe number.", "Sunlight (AM1.5G) offers 59.8 mA/cm² above the band gap of 0.72 eV, of which a film 500 nm thick on a mirror, with no reflection at its front, absorbs 45.8 by direct transitions. With only the radiative loss of a perfect absorber with that gap, a film's efficiency would be 18.2%. That is as uncertain as the absorption near the edge.", "The shift exceeds the gap that it corrects, so the strength of the absorption near the edge is uncertain. Where that absorption is strong, the index is uncertain too, even at long wavelengths. In a magnet one shift for all transitions is crude, and those within an ion's own shell, which colour many such crystals, are missing.", "The remaining notes are on the crystal's structure and ground state.", "The crystal's relaxation began in space group R-3 with 10 atoms in the primitive cell, and didn't keep that symmetry, though it ended within 0.03 Å of some that it had lacked.", "The magnetic order is undecided, since the lowest states are too close to rank with confidence.", "The crystal has moments on Ag, which has no U, and in our tests on such compounds so narrow a gap in r²SCAN+U was typically a seventh of HSE06's."]}, "run_times": {"this_property": ["HSE06 single point with band energies, 2 runs (10 atoms, 3×3×3 k-mesh, bands at 10 k-points, spin-polarised): 35 to 39 s each on 16 vCPUs (Intel Xeon).", "PBEsol+U single point, 2 runs (10 atoms, 12 k-points, spin-polarised): 6 to 10 s each on 4 vCPUs (Intel Xeon).", "PBEsol+U search for the lowest filling of the orbitals (10 atoms, 12 k-points, spin-polarised, light settings): 11 s on 4 vCPUs (Intel Xeon).", "r²SCAN+U single point with independent-particle optics (10 atoms, 432 k-points, 99 bands, k·p interpolation between the k-points, spin-polarised): 2.7 min on 16 vCPUs (Intel Xeon).", "r²SCAN+U single point with independent-particle optics (10 atoms, 432 k-points, 1 k-point for the optics, 19 empty bands, spin-polarised): 1.9 min on 16 vCPUs (Intel Xeon).", "Together these used 94 vCPU-minutes."]}}